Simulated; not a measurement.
{"formula": "AgAlO2", "space_group": "R3m", "property": "orbital make-up of the electronic states", "method": {"name": "r²SCAN, with Löwdin's projections of the states", "program": "our DFT code", "known_error": "In our tests on 61 crystals, our DFT code and VASP agreed within 0.05 eV on a centre and 1 point on a share nine times in ten, but another choice of orbitals often changes a share by 10 to 60% of itself, and typically moves a centre by 0.1 eV, or by 0.3 for an early metal's d and 0.7 for a metal's p."}, "notes": ["Our DFT code projects the states on free atoms' orbitals, made orthogonal by Löwdin's method, and our own script averages over energy, so counts and shares are approximate.", "A shell's centre is the mean energy of the middle 80% of its filled states, over all its element's atoms, and its marks are the means around their 10% and 90% points. Its count includes its share of the bonds, so a formally empty shell has one too.", "What a shell has below the lowest energy that is counted, as in the 2s bands of N, O and F, is left out, so its count can be short.", "Energies are from the valence-band top, and states are counted down to −12 eV. A shell may have gaps between its marks, so its centre is a mean and needn't be a level. Weight in a distant band can pull a mark far out, and the centre too.", "The shares of the highest filled and the lowest empty state are means over any states that are degenerate with them. Those within 0.3 eV can differ, since a flatter band nearby can outweigh that state.", "The remaining notes are on the crystal's structure and ground state.", "r²SCAN puts Cu's and Ag's filled d levels too high, so such a compound's gap is typically 0.8 to 1.5 eV too narrow, and can close."], "caution": "Some of these results are doubtful; see the notes after them.", "values": {"filled_shells": {"Ag 4d": {"electrons_per_atom": 9.8, "centre_eV": -2.7, "lower_mark_eV": -4.4, "upper_mark_eV": -0.9}, "Al 3p": {"electrons_per_atom": 0.7, "centre_eV": -4.15, "lower_mark_eV": -5.7, "upper_mark_eV": -1.8}, "O 2p": {"electrons_per_atom": 5.2, "centre_eV": -3.06, "lower_mark_eV": -5.7, "upper_mark_eV": -0.7}}, "shares_within_0.3_eV_of_the_valence_band_top_percent": {"Ag 4d": 48, "O 2p": 48, "the rest": 4}, "shares_within_0.3_eV_of_the_conduction_band_bottom_percent": {"O 2p": 18, "Ag 4d": 16, "Al 3p": 1, "the rest": 64}, "shares_of_the_highest_filled_state_percent": {"Ag 4d": 55, "O 2p": 41, "the rest": 4}, "shares_of_the_lowest_empty_state_percent": {"Ag 4d": 17, "O 2p": 13, "Al 3p": 1, "the rest": 69}}, "structure": {"cell": {"a": 2.858, "c": 18.174}, "sites": [["Ag", "3a", 0, 0, 0], ["Al", "3a", 0, 0, 0.1627], ["O", "3a", 0, 0, 0.4405], ["O", "3a", 0, 0, 0.8809]], "relaxed_in": "r²SCAN", "starting_structure": "a calculated one from the Alexandria database"}, "ground_state": {"method": "r²SCAN", "program": "our DFT code", "energy_above_hull_meV_per_atom": 80, "magnetic_order": "none"}, "notes_on_the_results": {"notes": ["The rest of the states lies in shells that aren't named, such as most elements' outer s, or in no orbital, as between the atoms. At the conduction-band bottom it is so large that the named shells are a poor description. Most metals' empty p shells aren't projected on, so their neighbours' counts and shares take in part of that weight.", "The remaining notes are on the crystal's structure and ground state.", "The crystal lies 80 meV per atom above another structure of this formula, a measured one (COD 1509232) in space group P6_3/mmc."]}, "run_times": {"this_property": ["Our DFT code, r²SCAN single point with density of states (4 atoms, 10×10×10 k-mesh, 23×23×23 k-mesh for the density of states): 29 s on 4 vCPUs (AMD EPYC)."]}}